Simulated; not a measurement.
{"series": "CHCCCHCO*, on the clean faces of conductors", "what_changes": "the face", "about": "These values are gathered from the members' own records, and the series may have further members that aren't given here. A pair of members is compared in the methods that have both. The methods disagree on it if two put it in opposite orders, each by more than any stated margin, and it's otherwise too close to tell if one is within that margin. Signs are counted likewise. A percentage is null where the mean size is within the margin. Agreement between methods doesn't show that they're right.", "quantities": [{"quantity": "the energy of 5 CH4(g) + H2O(g) → CHCCCHCO* + 10 H2(g), in eV", "methods_and_checks": ["Plane-wave PAW DFT. rev-vdW-DF2 made the structures and vibrations, from starts that learned potentials proposed, and r²SCAN+rVV10, optB88-vdW and RPBE are single points on those structures. optB88-vdW is close kin to rev-vdW-DF2, so their agreement shows little, and RPBE has no dispersion, so it binds large fragments too weakly. A star marks what is adsorbed. Each fragment is alone in its cell on a clean face, where a film that grows is crowded and rough. Energies are electronic, with no zero-point energy unless they say so. Against 9 binding energies of H, O and small molecules on Ru, Rh and Ir, derived from measurements, the mean absolute error was 0.33 eV (29% of the mean size) in rev-vdW-DF2, 0.49 (43%) in r²SCAN+rVV10, 0.33 (29%) in optB88-vdW and 0.29 (25%) in RPBE. In rev-vdW-DF2, all of them were too strong. RPBE's error is mostly that of NH₃ and two alkanes, which it binds too weakly or not at all. In rev-vdW-DF2, 7 differences between them of over 0.2 eV (0.61 on average) were 25% off, and 100% had the right sign. So rev-vdW-DF2 missed our pass mark (0.2 eV and 25%, with differences under 50% off and 85% right in sign). Trends between faces are barely tested. No measured case had a halogen, a precursor or a large ligand, or was on Mo or a compound."], "members": [{"member": "Ir(100)", "rev-vdW-DF2": 5.41, "r²SCAN+rVV10": 5.99, "optB88-vdW": 5.53, "RPBE": 7.31}, {"member": "Rh(100)", "rev-vdW-DF2": 5.29, "r²SCAN+rVV10": 5.75, "optB88-vdW": 5.4, "RPBE": 7.42}], "agreement": {"margin": 0.05, "all methods but RPBE": {"on_each_member's_sign": {"agree": 2, "disagree": 0}, "on_each_pair's_order": {"agree": 1, "disagree": 0}}, "all methods": {"on_each_member's_sign": {"agree": 2, "disagree": 0}, "on_each_pair's_order": {"agree": 0, "disagree": 1}}, "r²SCAN+rVV10 against rev-vdW-DF2": {"on_each_member's_sign": {"agree": 2, "disagree": 0}, "on_each_pair's_order": {"agree": 1, "disagree": 0}, "mean_difference": 0.52, "mean_absolute_difference_as_percent_of_the_mean_size": 9.7, "mean_absolute_difference_in_changes_between_members_as_percent_of_their_mean_size": 100.0}, "optB88-vdW against rev-vdW-DF2": {"on_each_member's_sign": {"agree": 2, "disagree": 0}, "on_each_pair's_order": {"agree": 1, "disagree": 0}, "mean_difference": 0.115, "mean_absolute_difference_as_percent_of_the_mean_size": 2.1, "mean_absolute_difference_in_changes_between_members_as_percent_of_their_mean_size": 8.3}, "RPBE against rev-vdW-DF2": {"on_each_member's_sign": {"agree": 2, "disagree": 0}, "on_each_pair's_order": {"agree": 0, "disagree": 1}, "mean_difference": 2.01, "mean_absolute_difference_as_percent_of_the_mean_size": 37.7, "mean_absolute_difference_in_changes_between_members_as_percent_of_their_mean_size": 191.7}}}]}